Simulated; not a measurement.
{"formula": "C8H6ClI", "space_group": "P1", "property": "effective masses", "method": {"name": "r²SCAN+rVV10 without spin–orbit coupling or phonons, as the bare bands' conductivity masses, averaged over each edge's carriers at 300 K", "program": "The DFT code and BoltzTraP2 26.3.1"}, "notes": ["A carrier's mass is the harmonic mean over directions.", "The distance to the next band is the least at one k-point, among the states within 0.1 eV of the edge.", "Coordinates of k are in the reciprocal axes of the conventional cell.", "The remaining notes are on the crystal's structure and ground state.", "In a crystal of molecules, the gap in r²SCAN+rVV10 was typically 35 to 45% narrower than by G₀W₀ in our tests."], "structure": {"cell": {"a": 7.179, "b": 7.216, "c": 15.743, "alpha": 91.79, "beta": 92.43, "gamma": 100.28}, "sites": [["C", "1a", 0, 0, 0], ["C", "1a", 0.0038, 0.3545, 0.1029], ["C", "1a", 0.0037, 0.9284, 0.6407], ["C", "1a", 0.0298, 0.9809, 0.4669], ["C", "1a", 0.1681, 0.9, 0.6011], ["C", "1a", 0.1776, 0.9261, 0.5135], ["C", "1a", 0.3307, 0.8497, 0.648], ["C", "1a", 0.3573, 0.8669, 0.7326], ["C", "1a", 0.3683, 0.3736, 0.5747], ["C", "1a", 0.3758, 0.9554, 0.2285], ["C", "1a", 0.3949, 0.9734, 0.1415], ["C", "1a", 0.3928, 0.4569, 0.4965], ["C", "1a", 0.4062, 0.794, 0.2684], ["C", "1a", 0.4467, 0.8274, 0.0941], ["C", "1a", 0.4569, 0.6484, 0.2202], ["C", "1a", 0.477, 0.6618, 0.1324], ["C", "1a", 0.4993, 0.4771, -0.0003], ["C", "1a", 0.523, 0.5012, 0.0841], ["C", "1a", 0.5255, 0.371, 0.6283], ["C", "1a", 0.5714, 0.5377, 0.4715], ["C", "1a", 0.7081, 0.4502, 0.605], ["C", "1a", 0.7276, 0.5335, 0.526], ["C", "1a", 0.8375, 0.3154, 0.2596], ["C", "1a", 0.842, 0.1578, 0.2074], ["C", "1a", 0.8548, 0.9822, 0.5949], ["C", "1a", 0.8786, 0.4441, 0.6579], ["C", "1a", 0.8803, 0.369, 0.7342], ["C", "1a", 0.8688, 1.0068, 0.508], ["C", "1a", 0.9184, 0.4915, 0.2325], ["C", "1a", 0.925, 0.174, 0.1283], ["C", "1a", 0.93, 0.0028, 0.0771], ["C", "1a", 1.0017, 0.5128, 0.1545], ["H", "1a", 0.0568, 0.1241, 0.9661], ["H", "1a", 0.066, 0.6512, 0.1349], ["H", "1a", 0.0699, 0.3732, 0.0424], ["H", "1a", 0.0402, 1.0049, 0.3996], ["H", "1a", 0.2609, 0.9181, 0.7748], ["H", "1a", 0.2281, 0.31, 0.5928], ["H", "1a", 0.3042, 0.9063, 0.4819], ["H", "1a", 0.3713, 0.1007, 0.1115], ["H", "1a", 0.3887, 0.7821, 0.3361], ["H", "1a", 0.4358, 0.8, 0.6097], ["H", "1a", 0.4662, 0.8446, 0.0268], ["H", "1a", 0.4456, 0.5743, 0.9581], ["H", "1a", 0.4784, 0.5206, 0.2507], ["H", "1a", 0.5042, 0.3047, 0.6889], ["H", "1a", 0.5751, 0.395, 0.1213], ["H", "1a", 0.5892, 0.6018, 0.4104], ["H", "1a", 0.7555, 0.309, 0.7669], ["H", "1a", 0.7279, 1.0029, 0.6258], ["H", "1a", 0.774, 0.3015, 0.3207], ["H", "1a", 0.7815, 0.0193, 0.2285], ["H", "1a", 0.8677, 0.5945, 0.5064], ["H", "1a", 0.8729, 0.8713, 0.1061], ["H", "1a", 1.0116, 0.503, 0.6304], ["H", "1a", 0.9893, 0.9046, 0.7079], ["I", "1a", 0.023, 0.7532, 0.9318], ["I", "1a", 0.1295, 0.3399, 0.8016], ["I", "1a", 0.5616, 0.2421, 0.9335], ["I", "1a", 0.5939, 0.8013, 0.7986], ["Cl", "1a", 0.1958, 0.4611, 0.4291], ["Cl", "1a", 0.318, 0.1404, 0.289], ["Cl", "1a", 0.678, 0.0634, 0.4492], ["Cl", "1a", 0.9175, 0.6895, 0.298]], "relaxed_in": "r²SCAN+rVV10", "starting_structure": "a measured one from the Crystallography Open Database"}, "values": {"electron_mass_mₑ": 3.6, "electron_masses_by_direction_mₑ": {"at 2° from [110]": 1.7, "at 3° from [1−10]": 5.3, "at 4° from the normal to the ab plane": 14}, "electron_density_of_states_mass_mₑ": 4.2, "effective_density_of_conduction_states_at_300_K_per_cm3": 2.2e+20, "conduction_bottom_at": "near k = (−0.41, 0.39, 0.39)", "distance_to_the_next_conduction_band_eV": 0.01, "hole_mass_mₑ": 3.5, "hole_masses_by_direction_mₑ": {"along [111]": 1.5, "at 18° from a": 8.7, "at 23° from b": 15}, "hole_density_of_states_mass_mₑ": 4.2, "effective_density_of_valence_states_at_300_K_per_cm3": 2.2e+20, "valence_top_at": "zone-boundary point k = (0.5, −0.5, 0)", "distance_to_the_next_valence_band_eV": 0.06}, "ground_state": {"method": "r²SCAN+rVV10", "program": "dft", "energy_above_hull_meV_per_atom": 210, "magnetic_order": "none"}, "notes_on_the_results": {"notes": ["The remaining notes are on the crystal's structure and ground state.", "Its volume ends 8% smaller than in the measured structure from which it began. The calculation leaves out thermal and zero-point expansion."], "on_the_method": {"known_error": "We have no test on crystals of molecules or on bands as narrow as its electrons' and holes', whose masses depend strongly on the functional, and whose real carriers often hop as small polarons."}}, "run_times": {"this_property": ["r²SCAN+rVV10 single point with band energies, 6 runs (64 atoms, 16 k-points): from 30 s (bands at 1 k-point) to 7.1 min (bands at 320 k-points) on 16 vCPUs (Intel Xeon), summing to 25 min.", "BoltzTraP2, band interpolation and Boltzmann transport (64 atoms, 8 bands, 549 irreducible k-points): 5 s on 4 vCPUs (AMD EPYC).", "Together these used 6.7 vCPU-hours."]}}